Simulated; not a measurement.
{"formula": "Ba5GeSi2", "space_group": "I4/mcm", "property": "electric field gradients and quadrupole couplings", "method": {"name": "r²SCAN", "program": "dft", "known_error": "In our tests on 74 crystals, 83 quadrupole couplings of various elements lay typically 10% from the measured ones, and within 25% four times in five, though small ones can be far off."}, "notes": ["The gradients are for atoms at rest. Vzz is the tensor's principal value of largest size. A coupling is the size of eQVzz/h, for the isotope's tabulated quadrupole moment Q (Stone, IAEA, INDC(NDS)-0833, 2021). A site's number counts its element's sites in the structure's order."], "caution": "Some of these results are doubtful; see the notes after them.", "values": {"sites": {"Ba1": {"Vzz_1e21_V_per_m2": 13.4, "asymmetry": 0.0, "Vzz_axis": "along c", "isotope": "137Ba", "quadrupole_coupling_size_MHz": 76.3, "highest_NQR_line_MHz": 38.2}, "Ba2": {"Vzz_1e21_V_per_m2": 7.48, "asymmetry": 0.14, "Vzz_axis": "towards a neighbouring Si", "isotope": "137Ba", "quadrupole_coupling_size_MHz": 42.7, "highest_NQR_line_MHz": 21.4}, "Ge": {"Vzz_1e21_V_per_m2": 1.55, "asymmetry": 0.0, "isotope": "73Ge", "quadrupole_coupling_size_MHz": 7.37, "highest_NQR_line_MHz": 1.23}, "Si": {"Vzz_1e21_V_per_m2": 2.0, "asymmetry": 0.05}}}, "structure": {"cell": {"a": 8.529, "c": 16.587}, "sites": [["Ba", "4c", 0, 0, 0], ["Ba", "16l", 0.1837, 0.6837, 0.1409], ["Ge", "4a", 0, 0, 0.25], ["Si", "8h", 0.3987, 0.8987, 0]], "relaxed_in": "r²SCAN", "starting_structure": "a calculated one from the Alexandria database"}, "ground_state": {"method": "r²SCAN", "program": "dft", "energy_above_hull_meV_per_atom": 19, "magnetic_order": "none"}, "notes_on_the_results": {"notes": ["At Ge and Si, a coarser mesh of k-points may change the gradient by up to a quarter, or by 0.04 × 10²¹ V/m² where it is small."]}, "run_times": {"this_property": ["r²SCAN single point with electric field gradients (16 atoms, 392 k-points): 18 s on 16 vCPUs (AMD EPYC).", "r²SCAN single point with electric field gradients (16 atoms, 147 k-points): 28 s on 4 vCPUs (AMD EPYC).", "Together these used 6.7 vCPU-minutes."]}}